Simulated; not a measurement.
{"formula": "Ba5Ir2O10", "space_group": "C222_1", "property": "a calculation that gave no result", "of": {"calculation": "the phonons' Boltzmann equation", "settings": {"functional": "r2SCAN", "temperature": 300, "grain": 100}}, "method": {"name": "the phonons' Boltzmann equation, for the crystal as relaxed in r²SCAN", "program": "dft"}, "notes": ["The remaining notes are on the crystal's structure and ground state.", "The magnetic orders were compared without spin–orbit coupling, which is strong on Ir, and can change which is lowest.", "r²SCAN can choose the wrong magnetic order, or give one to a crystal that really has none."], "caution": "The crystal's structure or ground state is in some doubt; see the notes after the results.", "structure": {"cell": {"a": 6.002, "b": 10.365, "c": 17.827}, "sites": [["Ba", "4b", 0, 0.1655, 0.25], ["Ba", "8c", 0.0071, 0.4991, 0.3674], ["Ba", "8c", 0.0231, 0.1629, 0.0155], ["Ir", "8c", 0.0072, 0.1673, 0.6782], ["O", "4a", 0.3689, 0, 0], ["O", "4b", 0, 0.6789, 0.25], ["O", "8c", 0.0203, 0.0118, 0.6192], ["O", "8c", 0.2165, 0.2431, 0.8838], ["O", "8c", 0.2345, 0.0959, 0.7508], ["O", "8c", 0.2416, 0.2392, 0.616]], "relaxed_in": "r²SCAN", "starting_structure": "a guess, made by putting other elements into another crystal's structure, and relaxing or resizing it with learned potentials"}, "ground_state": {"method": "r²SCAN", "program": "dft", "energy_above_hull_meV_per_atom": 0, "magnetic_order": "antiferromagnetic"}, "notes_on_the_results": {"notes": ["The conductivity isn't settled, since in 1 of the first 2 pairs of displaced supercells the electrons settled with other magnetic moments than the crystal's at rest.", "The remaining notes are on the crystal's structure and ground state.", "The crystal's relaxation began in space group Cmc2_1 with 34 atoms in the primitive cell, and didn't keep that symmetry.", "The ground state's band edges weren't searched for again with spin–orbit coupling, so its gap with that may be too wide.", "Without a U, the gap in r²SCAN of a compound with moments on an open d shell can be several times too narrow.", "By the formula's charges, its Ir has four 5d electrons, and in an octahedron spin–orbit coupling usually leaves such an ion with no moment (J = 0). So the real crystal may well have no moments on Ir, and no order of them. In our tests K₂OsBr₆ and Ba₂YIrO₆ kept their moments even with the coupling, though both are really non-magnetic (Warzanowski et al., doi:10.1103/PhysRevB.108.125120, 2023; and Hammerath et al., arXiv:1707.06027, 2017)."]}, "run_times": {"this_calculation": ["Drawing of randomly displaced supercells: 6 s on 4 vCPUs (Intel Xeon).", "r²SCAN single point, 2 runs (340 atoms, 2×2×2 k-mesh, spin-polarised): 13 to 43 min each on 32 vCPUs.", "r²SCAN single point, 2 runs (204 atoms, 2×2×2 k-mesh, spin-polarised): 12 min each on 16 vCPUs (AMD EPYC).", "Together these used 36 vCPU-hours."]}}